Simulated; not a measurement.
{"formula": "SiB3", "space_group": "Imma", "property": "Seebeck coefficient against doping and temperature", "of": {"carriers": "holes"}, "method": {"name": "Boltzmann equation at a constant relaxation time, on HSE06's bands with spin–orbit coupling, as our own script fitted them to its levels and r²SCAN's", "program": "The DFT code and BoltzTraP2 26.3.1", "known_error": "In our only tests with gaps over 1 eV in r²SCAN, on three oxides and TiCoSb, whose gaps reach 2.2 eV, it fell short of all 14 measured coefficients, typically by a third."}, "notes": ["BoltzTraP2 interpolated the bands from 196 k-points that symmetry leaves distinct, and misses further points near the edges by about 3 meV.", "Each mass is that of one parabolic band with as many holes and the same conductivity or Seebeck coefficient.", "The values without an axis are for grains of all orientations side by side.", "While one sign of carrier conducts, the coefficient depends on how the relaxation time changes with energy, and not on its length. The second set of values has scattering in proportion to the density of states, which in doped crystals missed measurements by more, nearly always falling short, and sometimes had the wrong sign.", "Doping only moves the Fermi level in the static crystal's bands, which is crude at 10²¹ per cm³. Phonon drag and polarons are left out, and whether the crystal can be so doped or so heated isn't calculated.", "The remaining notes are on the crystal's structure and ground state.", "The gap in r²SCAN is typically 20 to 30% too narrow, by our tests."], "caution": "Some of these results are doubtful; see the notes after them.", "structure": {"cell": {"a": 8.364, "b": 12.555, "c": 6.205}, "sites": [["Si", "8h", 0, 0.1546, 0.0025], ["Si", "8i", 0.2315, 0.25, 0.5637], ["B", "8h", 0, 0.0691, 0.7287], ["B", "8h", 0, 0.0744, 0.2764], ["B", "16j", 0.1107, 0.1126, 0.5027], ["B", "16j", 0.1749, 0.0016, 0.3447]], "relaxed_in": "r²SCAN", "starting_structure": "a calculated one from the Materials Project"}, "values": {"net_doping_per_cm3": [1e+18, 1e+19, 1e+20, 1e+21], "seebeck_coefficient_microvolt_per_K": {"300 K": [534, 340, 182, 104], "600 K": [707, 510, 321, 165], "900 K": [782, 584, 388, 204]}, "seebeck_coefficient_with_scattering_by_density_of_states_microvolt_per_K": {"300 K": [442, 247, 73, 1], "600 K": [569, 371, 181, 44], "900 K": [655, 457, 262, 97]}, "seebeck_coefficient_by_axis_microvolt_per_K": {"a": {"300 K": [524, 329, 167, 98], "600 K": [692, 495, 307, 158], "900 K": [772, 574, 378, 198]}, "b": {"300 K": [594, 400, 238, 110], "600 K": [756, 558, 365, 192], "900 K": [825, 627, 430, 242]}, "c": {"300 K": [544, 351, 196, 110], "600 K": [718, 520, 330, 166], "900 K": [784, 586, 389, 202]}}, "conductivity_over_relaxation_time_1e18_per_ohm_m_s": {"300 K": [0.037, 0.37, 3.3, 23], "600 K": [0.025, 0.25, 2.4, 19], "900 K": [0.018, 0.18, 1.8, 16]}, "conductivity_over_relaxation_time_by_axis_1e18_per_ohm_m_s": {"a": {"300 K": [0.069, 0.68, 5.9, 34], "600 K": [0.04, 0.4, 3.8, 29], "900 K": [0.028, 0.28, 2.7, 23]}, "b": {"300 K": [0.0059, 0.06, 0.66, 6.8], "600 K": [0.0062, 0.062, 0.62, 5.9], "900 K": [0.0057, 0.057, 0.57, 5.5]}, "c": {"300 K": [0.037, 0.37, 3.5, 28], "600 K": [0.028, 0.27, 2.7, 23], "900 K": [0.021, 0.21, 2.1, 18]}}, "fermi_level_below_the_valence_band_top_eV": {"300 K": [-0.09, -0.03, 0.05, 0.15], "600 K": [-0.27, -0.15, -0.03, 0.12], "900 K": [-0.49, -0.31, -0.13, 0.07]}, "conductivity_mass_in_electron_masses": {"300 K": [0.76, 0.76, 0.85, 1.2], "600 K": [1.1, 1.1, 1.2, 1.5], "900 K": [1.6, 1.6, 1.6, 1.8]}, "seebeck_mass_in_electron_masses": {"300 K": [1.4, 1.4, 1.8, 3.8], "600 K": [2.6, 2.6, 2.8, 3.5], "900 K": [3.1, 3.1, 3.2, 3.3]}, "highest_power_factor_over_relaxation_time_1e10_W_per_m_K2_s": {"300 K": 25, "600 K": 52, "900 K": 66}, "doping_at_that_power_factor_per_cm3": {"300 K": 1e+21, "600 K": 1e+21, "900 K": 1e+21}, "seebeck_coefficient_at_that_power_factor_microvolt_per_K": {"300 K": 104, "600 K": 165, "900 K": 204}, "gap_of_these_bands_eV": 2.17}, "ground_state": {"method": "r²SCAN", "program": "dft", "energy_above_hull_meV_per_atom": 0, "magnetic_order": "none"}, "notes_on_the_results": {"notes": ["The bands are r²SCAN's, corrected by a fit to HSE06's own levels at 60 k-points. Near the edges the fit misses a point that is left out of it by about 19 meV, on average.", "The bands have a gap of 2.17 eV, against a gap of 1.54 eV in r²SCAN with spin–orbit coupling.", "Within 0.3 eV of their top, the valence bands have maxima at Γ (one valley), at a point near k = (0, 0.56, 0) (2 valleys, 0.08 eV lower), at the zone-boundary point k = (0.5, 0, 0.5) (2 valleys, 0.13 eV lower), at a point near k = (0.5, 0.33, 0.5) (4 valleys, 0.16 eV lower) and further off at other points. Here k is in the reciprocal axes of the conventional cell. Near the valence band's top the fit misses one of HSE06's own levels by 46 meV, so a valley there may be only the fit's, and the holes' masses and coefficients may be well off. Valleys with a barrier of under 15 meV between them count as one.", "The highest power factor is sought among the dopings of 10¹⁷ to 10²¹ per cm³ that give the coefficient the carriers' own sign, and leave the Fermi level within 0.5 eV of the gap. At 300, 600 and 900 K it is still rising at one of those limits."]}, "run_times": {"this_property": ["r²SCAN+SOC single point with band energies, 5 runs (32 atoms, 32 k-points): from 20 s (bands at 6 k-points) to 2.9 min (bands at 111 k-points) on 16 vCPUs (AMD EPYC), summing to 7.0 min.", "Gaussian-process model of a hybrid's correction to the bands, 5 runs: 1 to 2 s each on 4 vCPUs (AMD EPYC), summing to 8 s.", "HSE06+SOC single point with band energies, 4 runs (32 atoms, 16 k-points, light settings): from 9.7 min (bands at 12 k-points) to 18 min (bands at 18 k-points) on 16 vCPUs, summing to 57 min.", "BoltzTraP2, band interpolation and Boltzmann transport (32 atoms, 13 bands, 196 irreducible k-points): 5 s on 4 vCPUs (AMD EPYC).", "BoltzTraP2, band interpolation and search for valleys (32 atoms, 13 bands, 196 irreducible k-points): 3 s on 4 vCPUs (AMD EPYC).", "Together these used 17 vCPU-hours."]}}